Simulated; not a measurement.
{"formula": "Y4Ni3Pd", "space_group": "Pmm2", "property": "relaxed structure and formation energy", "method": {"name": "r²SCAN", "program": "dft", "known_error": "On alloys and other crystals with few anions or none in our tests, it missed measured formation enthalpies by 0.05 eV per atom and volumes by 1.5% on average. Its competing phases and elements may have used any of our builds. Put on one zero, their energies agreed within 0.13 meV per atom in nine of ten, but about one magnetic run in fifty ended in another state."}, "notes": ["A learned potential took the relaxation's first steps, and DFT finished it. No distortion of lower symmetry was looked for, except any that an order of spins or orbitals brings, so the crystal may be unstable against one.", "The hull is built from a list of measured and predicted phases of these elements, in the same method. Most of those were relaxed by a learned potential and then loosely by DFT, which in a few left the potential's cell as it was.", "In our tests the cohesive energies of 22 transition metals missed by 0.4 eV per atom on average, and a compound carries its elements' errors in proportion.", "The states at the Fermi level are averaged over about 0.1 eV.", "A label such as Y1 counts that element's sites, in the structure's order.", "The formation energy is relative to hcp Y (ferromagnetic in r²SCAN, unlike the real metal; the moments lower that metal by about 40 meV per Y atom), ferromagnetic fcc Ni and fcc Pd (ferromagnetic in r²SCAN, unlike the real metal; the moments lower that metal by about 10 meV per Pd atom)."], "structure": {"cell": {"a": 3.769, "b": 4.274, "c": 10.249}, "sites": [["Y", "1a", 0, 0, 0], ["Y", "1b", 0, 0.5, 0.2872], ["Y", "1c", 0.5, 0, 0.5031], ["Y", "1d", 0.5, 0.5, 0.7732], ["Ni", "1a", 0, 0, 0.7096], ["Ni", "1b", 0, 0.5, 0.5719], ["Ni", "1c", 0.5, 0, 0.2213], ["Pd", "1d", 0.5, 0.5, 0.0642]], "relaxed_in": "r²SCAN", "before_relaxation": {"source": "a calculated one from the Alexandria database", "space_group": "Pmm2", "cell": {"a": 3.739, "b": 4.341, "c": 10.304}, "sites": [["Y", "1a", 0, 0, 0], ["Y", "1b", 0, 0.5, 0.2873], ["Y", "1c", 0.5, 0, 0.5035], ["Y", "1d", 0.5, 0.5, 0.7737], ["Ni", "1a", 0, 0, 0.7121], ["Ni", "1b", 0, 0.5, 0.5696], ["Ni", "1c", 0.5, 0, 0.2227], ["Pd", "1d", 0.5, 0.5, 0.0634]]}}, "values": {"formation_energy_eV_per_atom": -0.496, "energy_above_hull_meV_per_atom": 15, "cohesive_energy_eV_per_atom": 4.81, "band_gap_eV": 0.0, "states_at_fermi_level_per_eV_per_atom": 0.69, "unenhanced_sommerfeld_coefficient_mJ_per_K2_per_mol_of_atoms": 1.63, "density_g_per_cm3": 6.42, "volume_Å3_per_atom": 20.64, "magnetic_order": "none", "dimensions_of_bonding": 3, "is_polar": true, "nearest_neighbours_Å": {"Ni–Ni": 2.56, "Ni–Pd": 2.68, "Y–Ni": 2.79, "Y–Pd": 2.92}, "neighbours": {"Y1": "4 Pd at 2.92 Å, 3 Ni (2 at 2.95 and 1 at 2.98 Å) and 8 Y (2 at 3.64, 4 at 3.68 and 2 at 3.77 Å)", "Y2": "5 Ni (1 at 2.92 and 4 at 2.93 Å), 2 Pd at 2.96 Å and 6 Y (4 at 3.61 and 2 at 3.64 Å)", "Y3": "7 Ni (2 at 2.83, 1 at 2.89 and 4 at 2.93 Å) and 6 Y (2 at 3.50 and 4 at 3.61 Å)", "Y4": "6 Ni (2 at 2.79 and 4 at 2.92 Å), 1 Pd at 2.98 Å and 8 Y (2 at 3.50, 4 at 3.68 and 2 at 3.77 Å)", "Ni1 and Ni2": "2 Ni at 2.56 Å and 7 Y at 2.79 to 2.98 Å", "Ni3": "2 Pd at 2.68 Å and 7 Y (1 at 2.89, 4 at 2.93 and 2 at 2.95 Å)", "Pd": "2 Ni at 2.68 Å and 7 Y (4 at 2.92, 2 at 2.96 and 1 at 2.98 Å)"}, "shortest_distances_of_other_pairs_Å": {"Pd–Pd": 3.77}, "lowest_mixture_of_other_formulas": [{"formula": "YNi", "space_group": "Pnma", "share_of_atoms": 0.75, "formation_energy_eV_per_atom": -0.374, "structure_is_from": "the Materials Project"}, {"formula": "YPd", "space_group": "Cmcm", "share_of_atoms": 0.25, "formation_energy_eV_per_atom": -0.921, "structure_is_from": "the Materials Project"}], "energy_above_that_mixture_meV_per_atom": 15}, "notes_on_the_results": {"notes": ["Another structure of this formula, one from OQMD in space group Pm, lies 2 meV per atom below the crystal, which counts as a tie, and has nearly the same volume.", "No lower state came from starting with parallel or opposed spins."]}, "run_times": {"relaxation_and_ground_state": ["The learned potential PET-OMat, first guess at the structure, which DFT may not use (8 atoms): 9 s on 4 vCPUs (Intel Xeon).", "r²SCAN single point, 13 runs (8 atoms): from 19 s (210 k-points, light settings) to 34 s (210 k-points, spin-polarised, light settings) on 4 vCPUs (AMD EPYC), summing to 6.4 min.", "r²SCAN relaxation, 2 runs (8 atoms): 18 s (240 k-points, 8 steps) and 27 s (528 k-points, 6 steps) on 16 vCPUs (AMD EPYC).", "r²SCAN single point with band energies (8 atoms, 288 k-points, bands at 255 k-points): 12 s on 16 vCPUs (AMD EPYC).", "Together these used 42 vCPU-minutes."]}}